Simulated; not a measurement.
{"formula": "Rb6I5Br", "space_group": "C2/m", "property": "refractive index and optical absorption", "method": {"name": "r²SCAN+rVV10 by independent particles, moved to HSE06's gap, without excitons, local fields, phonons or spin–orbit coupling", "program": "dft", "known_error": "In our tests on 54 crystals with direct gaps over 1.2 eV, it missed the refractive index measured below the gap by 3% on average, while Abbe numbers were about a quarter too high, and absorption near the edge was often only half the measured."}, "notes": ["The onsets rest on HSE06's gap, which is too narrow in such halides, and leave out excitons, which lower a real edge and so take back part of that error. In our tests on five, that gap lay from 1.5 eV under the measured edge of absorption to 0.3 above it.", "The remaining notes are on the crystal's structure and ground state.", "The gap of a halide in r²SCAN+rVV10 is typically 25 to 35% too narrow, by our tests.", "With spin–orbit coupling a gap in r²SCAN+rVV10 is usually too narrow, so it needn't be nearer the real one than the gap without."], "caution": "Some of these results are doubtful; see the notes after them.", "values": {"refractive_index_at_long_wavelengths": 1.68, "electronic_permittivity": 2.84, "refractive_index_at_589_nm": 1.72, "birefringence_at_long_wavelengths": 0.0, "birefringence_at_589_nm": 0.0, "abbe_number": 28, "onset_of_direct_absorption_at_1_per_μm_eV": 4.94, "onset_above_band_gap_eV": 0.02, "onset_of_direct_absorption_at_10_per_μm_eV": 5.86, "direct_absorption_at_589_nm_per_μm": 0, "efficiency_of_an_ideal_solar_cell_0.5_μm_thick_by_direct_absorption_percent": 0.0}, "structure": {"cell": {"a": 8.855, "b": 15.332, "c": 8.851, "beta": 109.5}, "sites": [["Rb", "4i", 0.2603, 0, 0.7456], ["Rb", "8j", 0.2418, 0.339, 0.7429], ["I", "2a", 0, 0, 0], ["I", "4g", 0, 0.3293, 0], ["I", "4h", 0, 0.1659, 0.5], ["Br", "2d", 0, 0.5, 0.5]], "relaxed_in": "r²SCAN+rVV10", "starting_structure": "a calculated one from the Alexandria database"}, "ground_state": {"method": "r²SCAN+rVV10", "program": "dft", "energy_above_hull_meV_per_atom": 4, "magnetic_order": "none"}, "notes_on_the_results": {"notes": ["Every transition is moved up by 0.51 eV, which makes the least direct gap 4.93 eV, as in HSE06. That is also its band gap.", "The transition across r²SCAN+rVV10's least direct gap, at Γ, is allowed: its Kane energy 2|p|²/m is 6.84 eV, as a mean over polarisations. That is summed over the 3 transitions within about 0.03 eV of the lowest.", "Up to 12 eV, the mean ε₂, smoothed by 0.1 eV, has peaks of 4.9 at 7.1 eV and 4.8 at 8.9 eV.", "Spin–orbit coupling, which is left out, narrows the least direct gap by 0.33 eV, and may move the onsets by as much."]}, "run_times": {"this_property": ["HSE06 single point with band energies (12 atoms, 12 k-points, bands at 3 k-points): 9 s on 16 vCPUs (AMD EPYC).", "r²SCAN+rVV10 single point with independent-particle optics (12 atoms, 36 k-points, 166 bands, k·p interpolation between the k-points): 3.2 min on 4 vCPUs (Intel Xeon).", "r²SCAN+rVV10 single point with independent-particle optics (12 atoms, 36 k-points, 1 k-point for the optics, 41 empty bands): 1.8 min on 4 vCPUs (Intel Xeon).", "Together these used 23 vCPU-minutes."]}}